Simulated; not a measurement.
{"formula": "TlYGeCl6", "space_group": "P312", "property": "effective masses", "method": {"name": "r²SCAN+rVV10 without spin–orbit coupling or phonons, as the bare bands' conductivity masses, averaged over each edge's carriers at 300 K", "program": "The DFT code and BoltzTraP2 26.3.1", "known_error": "Without spin–orbit coupling, masses in compounds of Tl, Pb, Bi, Po or At can be far off, and in our tests on two lead chalcogenides were about four times the measured ones or more."}, "notes": ["A carrier's mass is the harmonic mean over directions.", "The distance to the next band is the least at one k-point, among the states within 0.1 eV of the edge.", "Spin–orbit coupling on its heavy atoms can change the masses markedly.", "Coordinates of k are in the reciprocal axes of the conventional cell.", "The remaining notes are on the crystal's structure and ground state.", "The gap of a halide in r²SCAN+rVV10 is typically 25 to 35% too narrow, by our tests.", "With spin–orbit coupling a gap in r²SCAN+rVV10 is usually too narrow, so it needn't be nearer the real one than the gap without."], "values": {"electron_mass_mₑ": 1.7, "electron_masses_by_direction_mₑ": {"in the ab plane": 2.1, "along c": 1.2}, "electron_density_of_states_mass_mₑ": 5.1, "effective_density_of_conduction_states_at_300_K_per_cm3": 2.9e+20, "conduction_bottom_at": "near k = (0.67, −0.33, 0.1)", "distance_to_the_next_conduction_band_eV": 0.1, "hole_mass_mₑ": 2.0, "hole_masses_by_direction_mₑ": {"in the ab plane": 1.9, "along c": 2.2}, "hole_density_of_states_mass_mₑ": 1.9, "effective_density_of_valence_states_at_300_K_per_cm3": 6.6e+19, "valence_top_at": "Γ", "distance_to_the_next_valence_band_eV": 1.16}, "structure": {"cell": {"a": 6.925, "c": 6.597}, "sites": [["Tl", "1a", 0, 0, 0], ["Y", "1d", "1/3", "2/3", 0.5], ["Ge", "1f", "2/3", "1/3", 0.5], ["Cl", "6l", 0.002, 0.376, 0.2712]], "relaxed_in": "r²SCAN+rVV10", "starting_structure": "a calculated one from the Alexandria database"}, "ground_state": {"method": "r²SCAN+rVV10", "program": "dft", "energy_above_hull_meV_per_atom": 53, "magnetic_order": "none"}, "run_times": {"this_property": ["r²SCAN+rVV10 single point with band energies, 2 runs (9 atoms, 4×4×4 k-mesh): 9 s (bands at 1 k-point) and 16 s (bands at 37 k-points) on 4 vCPUs.", "r²SCAN+rVV10 single point with band energies, 4 runs (9 atoms, 4×4×4 k-mesh): from 8 s (bands at 177 k-points) to 18 s (bands at 320 k-points) on 16 vCPUs (AMD EPYC), summing to 50 s.", "BoltzTraP2, band interpolation and Boltzmann transport (9 atoms, 5 bands, 378 irreducible k-points): 6 s on 4 vCPUs (Intel Xeon).", "Together these used 15 vCPU-minutes."]}}